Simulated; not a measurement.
{"formula": "K4AgPu3S8", "space_group": "C2/m", "property": "magnetic ground state among collinear orders", "method": {"name": "r²SCAN+rVV10", "program": "dft", "known_error": "On compounds of Ce, Yb and the actinides in our tests, it told rightly whether a magnet has a net moment or is an antiferromagnet in 29 of 41, and gave moments to 30 of 43 that have no magnetic order."}, "notes": ["The moments are spins alone, and a site's is that within a sphere whose radius is about 0.4 of its atom's shortest bond.", "A label such as Pu1 counts that element's sites, in the structure's order.", "The values with spin–orbit coupling rest on a further run, with no atom moved and the spins started along c. All the others leave it out. A small change in an actinide's spin doesn't show that the coupling matters little.", "The polarisation is averaged over about 0.1 eV.", "A partly filled 5f shell has several states in r²SCAN, and a calculation can end in one that is up to 0.1 eV per atom above the lowest, with another gap and another ranking of the magnetic orders.", "The moments on plutonium are the spins alone, without the orbital moment, which opposes the spin and is usually as large or larger. The real moments on plutonium, and their order, may be quite different, or they may vanish. With five 5f electrons plutonium's real moment is about 1 μB at most, and with six it is zero, so a larger spin here doesn't mean a larger real moment.", "r²SCAN+rVV10 can give a metal moments that are too large, or that the real one lacks, and can choose the wrong order."], "caution": "Some of these results are doubtful; see the notes after them.", "structure": {"cell": {"a": 13.961, "b": 8.159, "c": 8.563, "beta": 122.55}, "sites": [["K", "2a", 0, 0, 0], ["K", "2b", 0, 0.5, 0], ["K", "4e", 0.25, 0.25, 0], ["Ag", "2c", 0, 0, 0.5], ["Pu", "2d", 0, 0.5, 0.5], ["Pu", "4f", 0.25, 0.25, 0.5], ["S", "4i", 0.2421, 0, 0.7037], ["S", "4i", 0.2647, 0, 0.2947], ["S", "8j", 0.0196, 0.2583, 0.2972]], "relaxed_in": "r²SCAN+rVV10", "starting_structure": "a calculated one from the Alexandria database"}, "values": {"magnetic_order": "ferromagnetic", "kind_of_order_is_decided_in_this_method": false, "net_moment_μB_per_formula_unit": 13.0, "magnetisation_T": 0.37, "site_moments_μB": {"Ag": -0.05, "Pu1": 4.38, "Pu2": 4.27, "S1": -0.1, "S2": -0.07, "S3": -0.11}, "spin_polarisation_at_fermi_level_percent": 100, "whole_band_gap_of_the_insulating_spin_eV": 2.0, "with_spin_orbit": {"sizes_of_spin_moments_μB": {"Pu": 4.1}, "net_spin_moment_μB_per_formula_unit": 12.56}, "without_it_on_the_same_k_points": {"sizes_of_spin_moments_μB": {"Pu": 4.31}, "net_spin_moment_μB_per_formula_unit": 13.0}, "list_of_orders": [{"order": "parallel spins", "energy_meV_per_magnetic_atom": 0}, {"order": "spins opposed in none of the Pu1–Pu2 pairs at 4.04 Å, none of the Pu2–Pu2 pairs at 4.08 Å and all of the Pu1–Pu2 pairs at 7.59 Å", "energy_meV_per_magnetic_atom": 0.2}, {"order": "spins opposed in 1/4 of the Pu1–Pu2 pairs at 4.04 Å, half of the Pu2–Pu2 pairs at 4.08 Å and 3/4 of the Pu1–Pu2 pairs at 7.59 Å", "energy_meV_per_magnetic_atom": 10.6}, {"order": "spins opposed in all of the Pu1–Pu2 pairs at 4.04 Å, none of the Pu2–Pu2 pairs at 4.08 Å and all of the Pu1–Pu2 pairs at 7.59 Å", "energy_meV_per_magnetic_atom": 23}]}, "ground_state": {"method": "r²SCAN+rVV10", "program": "dft", "energy_above_hull_meV_per_atom": 33}, "notes_on_the_results": {"notes": ["By their coarse meshes of k-points, the list's energies can be several meV off.", "The magnetic order is undecided, since the lowest states are too close to rank with confidence. One of them has opposed spins and no net moment, and the values are for another.", "This is the lowest state found from eight collinear starts. The list's distances and energies, per Pu, are from rougher runs with fewer k-points, on the structure relaxed from parallel spins. With the two compared states relaxed and with the full k-points, the best other state lies 1.2 meV per Pu higher. The list leaves out further states, from +18.6 up.", "It is a half-metal, with its gap in the minority spin. r²SCAN puts the filled 5f levels of plutonium too high and the empty ones too low, which can close a gap, and then makes its magnetic order and spin polarisation unreliable.", "Spin–orbit coupling takes the ground state's density of states at the Fermi level from 0.49 to 0.37 per eV per atom."]}}